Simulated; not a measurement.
{"formula": "Na5PaO5", "space_group": "C2/m", "property": "electric field gradients and quadrupole couplings", "method": {"name": "r²SCAN", "program": "dft", "known_error": "In our tests on 74 crystals, 83 quadrupole couplings of various elements lay typically 10% from the measured ones, and within 25% four times in five, though small ones can be far off."}, "notes": ["The gradients are for atoms at rest. Vzz is the tensor's principal value of largest size. A coupling is the size of eQVzz/h, for the isotope's tabulated quadrupole moment Q (Stone, IAEA, INDC(NDS)-0833, 2021). A site's number counts its element's sites in the structure's order. The gradients are calculated with harder PAW data than usual, which can change the gradients at elements other than Pa by about a tenth.", "Spin–orbit coupling is left out, which can move the gradients at and beside Pa. In our tests it moved some heavy elements' by next to nothing, and Bi's in Bi₂Se₃ by over half.", "The remaining notes are on the crystal's structure and ground state.", "Few compounds of Pa have been made, so a missing competing phase is likelier than usual.", "Where empty 5f levels set the gap, that in r²SCAN can be far narrower than a hybrid functional's, and we haven't tested it against measurement.", "With spin–orbit coupling a gap in r²SCAN is usually too narrow, so it needn't be nearer the real one than the gap without."], "caution": "Some of these results are doubtful; see the notes after them.", "values": {"sites": {"Na1": {"Vzz_1e21_V_per_m2": 3.94, "asymmetry": 0.49, "isotope": "23Na", "quadrupole_coupling_size_MHz": 9.91, "highest_NQR_line_MHz": 5.15}, "Na2": {"Vzz_1e21_V_per_m2": 1.08, "asymmetry": 1.0, "isotope": "23Na", "quadrupole_coupling_size_MHz": 2.72, "highest_NQR_line_MHz": 1.57}, "Na3": {"Vzz_1e21_V_per_m2": 1.53, "asymmetry": 0.52, "isotope": "23Na", "quadrupole_coupling_size_MHz": 3.85, "highest_NQR_line_MHz": 2.01}, "Pa": {"Vzz_1e21_V_per_m2": 15.4, "asymmetry": 0.58, "Vzz_axis": "along b (towards a neighbouring O)"}, "O1": {"Vzz_1e21_V_per_m2": -0.71, "asymmetry": 0.29, "isotope": "17O", "quadrupole_coupling_size_MHz": 0.442, "highest_NQR_line_MHz": 0.13}, "O2": {"Vzz_1e21_V_per_m2": 1.46, "asymmetry": 0.63, "isotope": "17O", "quadrupole_coupling_size_MHz": 0.903, "highest_NQR_line_MHz": 0.254}, "O3": {"Vzz_1e21_V_per_m2": -1.11, "asymmetry": 0.7, "isotope": "17O", "quadrupole_coupling_size_MHz": 0.686, "highest_NQR_line_MHz": 0.191}}}, "structure": {"cell": {"a": 11.064, "b": 4.599, "c": 6.623, "beta": 108.7}, "sites": [["Na", "2a", 0, 0, 0], ["Na", "4i", 0.296, 0, 0.1643], ["Na", "4i", 0.3179, 0, 0.6441], ["Pa", "2c", 0, 0, 0.5], ["O", "2d", 0, 0.5, 0.5], ["O", "4i", 0.1395, 0, 0.3358], ["O", "4i", 0.1504, 0, 0.8059]], "relaxed_in": "r²SCAN", "starting_structure": "a calculated one from the Alexandria database"}, "ground_state": {"method": "r²SCAN", "program": "dft", "energy_above_hull_meV_per_atom": 0, "magnetic_order": "none"}, "notes_on_the_results": {"notes": ["Where the asymmetry is near 1, Vzz's sign and axis say little."]}, "run_times": {"this_property": ["r²SCAN single point with electric field gradients (11 atoms, 240 k-points, 800 eV cutoff): 26 s on 4 vCPUs (AMD EPYC)."]}}